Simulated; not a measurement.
{"formula": "Hg2CdS3", "space_group": "Cc", "property": "barrier to an atom's migration", "of": {"atom": "S", "mechanism": "interstitial", "path": "the easiest that leads in all three directions"}, "method": {"name": "r²SCAN+rVV10 in a supercell, on paths from nudged elastic bands in the learned potential PET-MAD", "program": "The DFT code, with UPET 0.3.1 and ASE 3.30 for the paths", "known_error": "For insulators' own interstitials we have compared only four barriers with measurements, and plain r²SCAN was 0.2 to 0.4 eV too low for F in three fluorites, and 0.06 for Ag in AgBr."}, "notes": ["The barrier is the least energy, above the lowest form of one isolated interstitial, at which the hops that were found join into one network in three directions. The energy to make the interstitial, its binding to other defects, and zero-point motion are left out.", "The supercell has 60 atoms and repeats every 11.8 Å, with the crystal's lattice held. The supercell is neutral, but its interstitial may pass charge to the crystal's bands, and a real one may be charged.", "The potential's own figures, the hops' lengths, the neighbours at the saddle and the size corrections come from structures that the learned potential PET-MAD relaxed and DFT didn't. The potential was trained on r²SCAN.", "Each energy has its own size correction, for the strain between the defect and its periodic copies, which the potential finds in a cell of 300 atoms.", "An element's sites are numbered in the order in which the structure lists them.", "The search follows a limited number of forms and hops, and can miss a lower path.", "Fixed settings of the search for hops, unless a run says otherwise: BFGS relaxes the defect's forms to 0.015 eV/Å or for 150 steps, whichever comes first. Each hop is first relaxed halfway along, in up to 5 of the roomiest ways past the atoms in between. Only hops that may bear on a barrier, and a few more, get a band, by one of those ways. Another way gets one only if its middle lies below that band's top, so a lower way can be missed. A band starts with 5 to 9 images between its ends, and has springs of 1 eV/Å² and the improved tangent. FIRE moves it to 0.3 eV/Å or for 25 steps, and then, with its top image climbing and looser limits for the others, to 0.04 eV/Å or for 80 steps. A band that passes a resting place is split there. A top image that hasn't settled is then moved on its own, by BFGS. A hop is given up if its ends relax to other places, if over 0.12 eV/Å is left on its top image, or if an atom jumps over 2.2 Å between images. In a larger cell BFGS relaxes each form and saddle to 0.01 eV/Å or for 110 steps, with a saddle kept from moving along its unstable mode, or along its band if none is found. It counts as lost there if its fastest atom's distance to one of its 4 nearest neighbours changes by over 0.3 Å. Any band still running 120 minutes into the search is stopped, and so is any relaxation at 180 minutes.", "Fixed settings of the denser bands in PET-MAD: up to 12 hops that still have no saddle, and may decide the easiest path or the barrier that was asked for, get such bands from two starts, and keep the lower. Those have 7 to 35 images between their ends, whatever number the run has set, and springs of 5 eV/Å². FIRE moves them whole for up to 250 steps, and only then do their top images climb, by BFGS. They are given up 220 minutes into the search, and in this potential the search's other two limits on time are 180 minutes longer than usual.", "Fixed settings of DFT's correction of a hop: it takes up to 10 quasi-Newton steps, which start from the potential's force constants and move no atom over 0.2 Å. They end once the next is predicted to change the energy by under 0.02 eV, or 0.06 after the last that is allowed, and that change is added. A saddle whose first forces reach 0.15 eV/Å (rms) is also tested by a step off it, if any step is left.", "The values leave out spin–orbit coupling."], "caution": "Some of these results are doubtful; see the notes after them.", "values": {"barrier_in_all_three_directions_eV": 0.29, "hops_calculated_in_DFT": [{"between": "form A and form A", "atoms_move_by_Å": [2.23, 1.39, 0.92], "saddle_above_the_lowest_form_eV": 0.24}, {"between": "form B and form B", "atoms_move_by_Å": [2.3, 1.11, 1.1], "saddle_above_the_lowest_form_eV": 0.26}, {"between": "form B and form D", "atoms_move_by_Å": [2.39, 1.14, 1.1], "saddle_above_the_lowest_form_eV": 0.26}, {"between": "form D and form D", "atoms_move_by_Å": [3.26, 1.14, 1.06], "saddle_above_the_lowest_form_eV": 0.26}, {"between": "form B and form C", "atoms_move_by_Å": [3.24, 1.11, 1.04], "saddle_above_the_lowest_form_eV": 0.29}], "energy_above_the_lowest_form_eV": {"form A": 0.0, "form C": 0.01, "form D": 0.02, "form B": 0.02}, "neighbours_of_the_atom_that_moves_farthest": {"at_the_limiting_saddle": "1 Hg at 2.32 Å and 1 Cd at 3.24 Å", "nearest_other_atom_there": "S at 2.37 Å", "nearest_Hg_there_had_they_not_moved": "1.69 Å"}, "size_correction_in_the_barrier_eV": -0.04, "by_the_learned_potential_alone": {"barrier_in_all_three_directions_eV": 0.31, "energies_along_the_limiting_hop_without_size_correction_eV": [0.02, 0.05, 0.06, 0.13, 0.1, 0.18, 0.35, 0.18, 0.07, 0.1, 0.1, 0.05, 0.02], "limiting_hop_bows_by_Å": 0.5}}, "structure": {"cell": {"a": 7.2, "b": 12.468, "c": 7.207, "beta": 109.52}, "sites": [["Hg", "4a", 0.0004, 0.0831, -0.0008], ["Hg", "4a", 0, 0.2507, 0.5], ["Cd", "4a", 0.4993, 0.0834, 0.4988], ["S", "4a", 0.3727, 0.4163, 0.1234], ["S", "4a", 0.3766, 0.0818, 0.1264], ["S", "4a", 0.3762, 0.249, 0.624]], "relaxed_in": "r²SCAN+rVV10", "starting_structure": "a calculated one from the Alexandria database"}, "ground_state": {"method": "r²SCAN+rVV10", "program": "dft", "energy_above_hull_meV_per_atom": 32, "magnetic_order": "none"}, "notes_on_the_results": {"notes": ["As the potential relaxes it, without DFT, the interstitial can rest in several forms. Form A is a pair of S atoms 2.10 Å apart, in place of one on a site of S3. Form B, which is 0.01 eV higher, is a pair of S atoms 2.06 Å apart, in place of one on a site of S1. Form C, which is as low, is a pair of S atoms 2.05 Å apart, in place of one on a site of S3. Form D, which is 0.01 eV higher, is a pair of S atoms 2.05 Å apart, in place of one on a site of S1.", "The path passes a resting place that DFT didn't calculate, and that the potential, on a structure that it alone relaxed, puts within 0.07 eV of the lowest form. If DFT had it lower than that form, the barrier would be higher by the difference. For the lowest interstitial, the limiting saddle, the other forms and the other saddles, DFT's energy is that of a structure which the potential relaxed and DFT didn't, since DFT's forces on it were already small. The path also needs 1 other kind of hop, with a lower saddle, which this calculation left to the potential. The search sought no hop to a further resting place, which the potential alone puts 0.08 eV above the lowest form in the cell of 60 atoms. That is below the potential's own top for the 0.29 eV hop, so a path by way of it might be lower.", "The interstitial and the saddle were both started with a spin, and ended with none.", "On the potential's interstitial and saddle, r²SCAN+rVV10 found forces of 0.04 eV/Å (rms), for which the change from relaxing, under 0.02 eV, was only estimated.", "Of 21 candidate hops, the potential has a finished band for 17. The search dropped 2 of the 21 beforehand, for lying over about 5 eV halfway or for sliding to another resting place. With no correction for the cell's size, it has the limiting hop's top at 0.35 eV. The lowest hops that this calculation left to the potential are one from form B to form D, of 1.16 Å along b, with its top at 0.08 eV; one from form A to form C, of 2.04 Å, at 0.16 eV; one from form B to form D, in which 3 atoms move together, by 3.16, 1.11 and 1.06 Å, at 0.29 eV. Those with no finished band include one from form A to form B, in which 3 atoms move, by 3.52, 1.10 and 0.92 Å, whose roughly relaxed middle lies at 0.28 eV.", "The easiest path, which crosses the crystal along [101], takes 0.24 eV, by a calculation that rests partly on structures which only the potential relaxed.", "For such a defect a potential can be much farther from DFT than for a simple ion in a salt. To the potential this lattice is squeezed, with a mean pressure of 1.1 GPa, which can shift its own values.", "In the supercell the potential has 0.21 eV for the saddle that limits its own easiest path, and on the same structures, with no atom moved, a second potential, PET-OMat, has 0.19 eV.", "The remaining notes are on the crystal's structure and ground state.", "In r²SCAN+rVV10, a gap as narrow as this crystal's is often half the real one, or less."]}, "run_times": {"this_property": ["The learned potential PET-MAD, relaxations and nudged elastic bands for an interstitial's hops, then single points of the smaller cell in PET-OMat (61 atoms, at least 17 paths, minima and saddles relaxed again with 301 atoms): 2.5 h on 16 vCPUs (AMD EPYC).", "The learned potential PET-MAD, finite-difference Hessian to precondition DFT's steps, 9 runs (61 atoms): 43 to 57 s each on 4 vCPUs (AMD EPYC), summing to 7.6 min.", "r²SCAN+rVV10 single point, 9 runs (61 atoms, 4 k-points, spin-polarised): 29 to 36 s each on 16 vCPUs (AMD EPYC), summing to 4.9 min.", "Together these used 42 vCPU-hours."]}}